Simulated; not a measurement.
{"formula": "Sr2YbTaO6", "space_group": "P2_1/c", "property": "relaxed structure and formation energy", "method": {"name": "r²SCAN", "program": "our DFT code", "known_error": "On oxides and halides in our tests, it missed measured formation enthalpies by 0.07 eV per atom and volumes by 1% on average."}, "notes": ["A learned potential took the relaxation's first steps, and DFT finished it. No distortion of lower symmetry was looked for, except any that an order of spins or orbitals brings, so the crystal may be unstable against one.", "The values with spin–orbit coupling rest on a further run, with no atom moved and the spins started along c. All the others leave it out. In our tests on six compounds, our DFT code and VASP differed by 0.01 eV per atom on average in the coupling's effect on the formation energy.", "The hull is built from a list of measured and predicted phases of these elements, in the same method. Most of those were relaxed by a learned potential and then loosely by DFT, which in a few left the potential's cell as it was.", "In our tests the cohesive energies of 22 transition metals missed by 0.4 eV per atom on average, and a compound carries its elements' errors in proportion.", "A label such as O1 counts that element's sites, in the structure's order.", "The formation energy is relative to fcc Sr (ferromagnetic in r²SCAN, unlike the real metal; the moments lower that metal by about 8 meV per Sr atom), fcc Yb, bcc Ta and O₂ molecules.", "r²SCAN binds trivalent Yb too weakly, by about 0.6 eV for each Yb atom beyond its usual error, and divalent YbCl₂ by 0.4, in our tests against measurement. It also puts Yb's filled 4f levels too high, which narrows the gap of a compound of divalent Yb or closes it.", "Its gap is called direct or indirect in the zone of the magnetic cell, which is twice as large as the crystal's primitive cell and folds its bands.", "Beside the open 4f shell of trivalent Ce, Eu or Yb, the gap in r²SCAN usually opens at the 4f levels, and was 4 to 8 times too narrow in our tests on five oxides.", "With spin–orbit coupling a gap in r²SCAN is usually too narrow, so it needn't be nearer the real one than the gap without.", "r²SCAN can choose the wrong magnetic order, or give one to a crystal that really has none."], "caution": "Some of these results are doubtful; see the notes after them.", "structure": {"cell": {"a": 5.789, "b": 5.831, "c": 10.049, "beta": 125.38}, "sites": [["Sr", "4e", 0.2427, 0.0326, 0.7499], ["Yb", "2a", 0, 0, 0], ["Ta", "2d", 0.5, 0, 0.5], ["O", "4e", 0.1897, 0.2025, 0.4618], ["O", "4e", 0.258, 0.7266, 0.4575], ["O", "4e", 0.3393, 0.0215, 0.2633]], "relaxed_in": "r²SCAN", "before_relaxation": {"source": "a calculated one from the Materials Project", "space_group": "P2_1/c", "cell": {"a": 5.847, "b": 5.963, "c": 10.166, "beta": 125.09}, "sites": [["Sr", "4e", 0.2391, 0.0432, 0.7488], ["Yb", "2a", 0, 0, 0], ["Ta", "2d", 0.5, 0, 0.5], ["O", "4e", 0.1835, 0.193, 0.4577], ["O", "4e", 0.2633, 0.7263, 0.4514], ["O", "4e", 0.3552, 0.0292, 0.268]]}}, "values": {"formation_energy_eV_per_atom": -3.376, "energy_above_hull_meV_per_atom": 0, "cohesive_energy_eV_per_atom": 6.44, "band_gap_eV": 1.01, "gap_is_direct": false, "least_direct_gap_eV": 1.07, "density_g_per_cm3": 7.51, "volume_Å3_per_atom": 13.83, "magnetic_order": "antiferromagnetic", "kind_of_order_is_decided_in_this_method": false, "net_moment_μB_per_formula_unit": 0.0, "formation_energy_with_spin_orbit_eV_per_atom": -3.387, "band_gap_with_spin_orbit_eV": 0.82, "dimensions_of_bonding": 3, "is_polar": false, "nearest_neighbours_Å": {"Ta–O": 1.99, "Yb–O": 2.2, "Sr–O": 2.52}, "neighbours": {"Sr": "10 O (8 at 2.52 to 2.91 and 2 at 3.27 to 3.31 Å) [2 more O at 3.45 to 3.48 Å]", "Yb": "6 O (4 at 2.20 and 2 at 2.21 Å) [YbO₆ octahedron]", "Ta": "6 O (4 at 1.99 and 2 at 2.00 Å) [TaO₆ octahedron]", "O1": "1 Ta at 1.99 Å, 1 Yb at 2.20 Å and 3 Sr (1 at 2.55, 1 at 2.79 and 1 at 2.90 Å)", "O2": "1 Ta at 2.00 Å, 1 Yb at 2.21 Å and 3 Sr (1 at 2.54, 1 at 2.78 and 1 at 2.91 Å)", "O3": "1 Ta at 1.99 Å, 1 Yb at 2.20 Å and 4 Sr (2 at 2.52 to 2.65 and 2 at 3.27 to 3.31 Å)"}, "shortest_distances_of_other_pairs_Å": {"Sr–Yb": 3.41, "Sr–Ta": 3.41}, "lowest_mixture_of_other_formulas": [{"formula": "Sr4Ta2O9", "space_group": "P2_1/c", "share_of_atoms": 0.75, "formation_energy_eV_per_atom": -3.276, "structure_is_from": "Alexandria"}, {"formula": "Yb2O3", "space_group": "Ia-3", "share_of_atoms": 0.25, "formation_energy_eV_per_atom": -3.469, "structure_is_from": "the Materials Project"}], "energy_above_that_mixture_meV_per_atom": -52}, "notes_on_the_results": {"notes": ["Through its 10 O, Sr shares faces with 2 Sr, 2 Yb and 2 Ta, edges with 4 Sr, 2 Yb and 2 Ta, and corners with 8 Sr. Through its 6 O, Yb shares faces with 4 Sr, edges with 4 Sr, and corners with 6 Ta. Through its 6 O, Ta shares faces with 4 Sr, edges with 4 Sr, and corners with 6 Yb.", "Learned potentials relaxed some other structures of this formula and put them higher, and DFT didn't calculate them, so one may still be lower. The nearest is in space group Fm-3m, and is estimated to lie about 55 meV per atom higher.", "The relaxed crystal is itself among the listed phases, one from the Materials Project, and the Materials Project or the COD lists a sample in its space group.", "The magnetic order is undecided, since the states that were compared may fill their orbitals differently.", "Its band edges weren't searched for again with spin–orbit coupling, so its gap with that may be too wide."]}, "run_times": {"relaxation_and_ground_state": ["Our DFT code, r²SCAN single point, 6 runs: from 34 s (20 atoms, 72 k-points, light settings) to 30 min (40 atoms, 80 k-points, spin-polarised) on 4 vCPUs, summing to 61 min.", "Our DFT code, r²SCAN single point, 12 runs (spin-polarised): from 41 s (40 atoms, 32 k-points, light settings) to 24 min (40 atoms, 80 k-points) on 16 vCPUs, summing to 44 min.", "Our DFT code, r²SCAN single point, 2 runs (40 atoms, 80 k-points, spin-polarised): 2.4 to 4.9 min each on one H100 GPU.", "Our DFT code, r²SCAN single point (40 atoms, 80 k-points, spin-polarised): 7.0 min on 32 vCPUs (AMD EPYC).", "Our DFT code, r²SCAN relaxation, 4 runs (spin-polarised): from 4.6 min (20 atoms, 72 k-points, 6 steps) to 14 min (20 atoms, 150 k-points, 7 steps) on 16 vCPUs, summing to 33 min.", "Our DFT code, r²SCAN relaxation (40 atoms, 18 k-points, spin-polarised, 2 steps): 9.9 min on 4 vCPUs (Intel Xeon 6975P-C).", "Our DFT code, r²SCAN relaxation, 2 runs (spin-polarised): 66 s (20 atoms, 160 k-points, 6 steps) and 5.4 min (40 atoms, 80 k-points, 8 steps) on one H100 GPU.", "Our DFT code, r²SCAN relaxation, with its SCF unconverged (40 atoms, 16 k-points, spin-polarised): 3.7 min on 16 vCPUs (AMD EPYC).", "Our DFT code, r²SCAN single point with band energies, 4 runs (40 atoms, spin-polarised): from 4.0 min (12 k-points, bands at 14 k-points) to 18 min (80 k-points, bands at 56 k-points) on 16 vCPUs (AMD EPYC), summing to 51 min.", "Our DFT code, r²SCAN+SOC single point with band energies (40 atoms, 12 k-points, bands at 14 k-points): 23 min on 16 vCPUs (AMD EPYC).", "Together these used 50 vCPU-hours and 14 min of an H100."]}}